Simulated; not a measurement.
{"formula": "CsCdIrBr6", "space_group": "P312", "property": "spin–orbit splittings at the band edges", "method": {"name": "r²SCAN with spin–orbit coupling", "program": "dft", "known_error": "In our tests on 11 semiconductors with no atom heavier than tellurium, r²SCAN's split-off energies were typically 5% under the measured ones (in Carrier and Wei, arXiv:cond-mat/0403409), while its gaps are usually too narrow, and its spin splittings have had only one test against measurement (Sakano et al., arXiv:1205.3005)."}, "notes": ["The bands, and so the gap, were made self-consistent with spin–orbit coupling, with no atom moved.", "Coordinates of k are in the reciprocal axes of the conventional cell.", "The remaining notes are on the crystal's structure and ground state.", "In our tests on compounds of Rh, Ir, Pd, Pt or Au with oxygen or a halogen, the gap in r²SCAN+rVV10 was typically 30 to 50% narrower than HSE06's, which may itself be too wide.", "With spin–orbit coupling a gap in r²SCAN+rVV10 is usually too narrow, so it needn't be nearer the real one than the gap without."], "values": {"r²SCAN_gap_without_the_coupling_eV": 2.36, "r²SCAN_gap_with_the_coupling_eV": 2.18, "valence_top_at": "near k = (0.67, −0.33, 0.25)", "conduction_bottom_at": "near k = (0.42, −0.21, 0.33)", "valence_spin_splitting_meV": 58, "conduction_spin_splitting_meV": 5}, "structure": {"cell": {"a": 6.804, "c": 8.066}, "sites": [["Cs", "1a", 0, 0, 0], ["Cd", "1d", "1/3", "2/3", 0.5], ["Ir", "1f", "2/3", "1/3", 0.5], ["Br", "6l", 0.3746, 0.0307, 0.6808]], "relaxed_in": "r²SCAN+rVV10", "starting_structure": "a calculated one from the Alexandria database"}, "ground_state": {"method": "r²SCAN+rVV10", "program": "dft", "energy_above_hull_meV_per_atom": 61, "magnetic_order": "none"}, "notes_on_the_results": {"notes": ["Without the coupling, the valence edge at M has three levels within 529 meV. With it, the second pair of levels there lies 433 meV lower than the first, and the third 847 meV lower. The closest fit to one threefold level has a split-off energy of 530 meV, with the reverse of the coupling's sign in p orbitals. That doesn't count as a value, since levels so far apart may be unrelated, and fit by chance.", "Without the coupling, the conduction edge isn't a threefold level that lies clear of the other bands, so it gets no split-off energy.", "Spins at the valence edge: the band's two branches lie 58 meV apart, with their spins along [0 0 1]. The edge is a valley away from the k-points at which time reversal makes them meet, so it has no linear coefficient. Of such points the band comes nearest to the edge at M, 22 meV lower, near which its branches part by 2αk, with α of 0.11 eV Å roughly along [0 1 0], 0.07 along [2 1 0], and 0.05 at right angles to both.", "Spins at the conduction edge: the band's two branches lie 5.1 meV apart. The edge is a valley away from the k-points at which time reversal makes them meet, so it has no linear coefficient. Of such points the band comes nearest to the edge at L, 43 meV higher, near which its branches part by 2αk, with α of 0.10 eV Å roughly along [0 1 −1] and next to nothing across it."]}, "run_times": {"this_property": ["r²SCAN single point, 2 runs (9 atoms): 8 s (48 k-points) and 21 s (150 k-points) on 4 vCPUs (Intel Xeon).", "r²SCAN single point with band energies, 4 runs (9 atoms, 48 k-points): from 13 s (bands at 21 k-points) to 21 s (bands at 52 k-points) on 4 vCPUs (Intel Xeon), summing to 69 s.", "r²SCAN+SOC single point with band energies (9 atoms, 48 k-points, with a search for the band edges over many further k-points): 21 s on 16 vCPUs (Intel Xeon).", "Together these used 12 vCPU-minutes."]}}